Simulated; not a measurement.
{"formula": "PdF2", "space_group": "Pa-3", "property": "infrared spectrum", "method": {"name": "r²SCAN, from the harmonic vibrations at Γ and the Born charges, with those charges from Berry phases, and with the electronic permittivity in HSE06", "program": "dft", "known_error": "In our tests of r²SCAN on 200 measured infrared and Raman lines of 41 crystals, half of the frequencies were within 1.6% and nine in ten within 7%, soft ones worst, but no intensity was compared with a measurement; none of those tests was on a magnet."}, "notes": ["In our tests HSE06's electronic permittivity was 5% below the measured one in MnO, and 7 to 25% below PBEsol+U's in four oxides.", "By symmetry, the optical modes are Ag + Eg + 3Tg, seen in Raman spectra alone; 5Tu, seen in infrared spectra alone; and 2Au + 2Eu, seen in neither.", "Only a few kinds of bond are examined in naming a mode's motion, so it may also stretch others.", "The magnetic order has less symmetry than the atoms, and the modes are averaged over its domains, so any splitting that it causes is left out.", "The lines are at their harmonic, transverse frequencies. Stability away from Γ wasn't calculated. Intensities are areas, averaged over directions and for a mole of the formula as it's written. A relative one has the largest as 100, and is null where symmetry forbids the line. Only the main shares of the kinetic energy are given.", "The remaining notes are on the crystal's structure and ground state.", "The measured crystal that matches it was made under high pressure, and may be only metastable at normal pressure.", "r²SCAN can choose the wrong magnetic order, or give one to a crystal that really has none."], "caution": "The crystal's structure or ground state is in some doubt; see the notes after the results.", "structure": {"cell": {"a": 5.331}, "sites": [["Pd", "4a", 0, 0, 0], ["F", "8c", 0.3432, 0.3432, 0.3432]], "relaxed_in": "r²SCAN", "starting_structure": "a measured one from the Crystallography Open Database"}, "values": {"infrared_active_lines": 5, "strongest_line_cm-1": 348, "its_intensity_km_per_mol": 436, "total_intensity_km_per_mol": 689, "highest_polar_longitudinal_frequency_cm-1": 460, "lines": [{"frequency_cm-1": 112, "symmetry": "Tu", "relative_intensity": 0, "raman_active": false, "kinetic_energy": "Pd 75%, F 25%"}, {"frequency_cm-1": 127, "symmetry": "Eu", "relative_intensity": null, "raman_active": false, "kinetic_energy": "Pd 89%"}, {"frequency_cm-1": 137, "symmetry": "Ag", "relative_intensity": null, "raman_active": true, "kinetic_energy": "F 100%"}, {"frequency_cm-1": 159, "symmetry": "Au", "relative_intensity": null, "raman_active": false, "kinetic_energy": "Pd 85%"}, {"frequency_cm-1": 185, "symmetry": "Tu", "relative_intensity": 10, "raman_active": false, "kinetic_energy": "F 77%, Pd 23%"}, {"frequency_cm-1": 191, "symmetry": "Tg", "relative_intensity": null, "raman_active": true, "kinetic_energy": "F 100%"}, {"frequency_cm-1": 217, "symmetry": "Tu", "relative_intensity": 0, "raman_active": false, "kinetic_energy": "Pd 100%"}, {"frequency_cm-1": 217, "symmetry": "Au", "relative_intensity": null, "raman_active": false, "kinetic_energy": "F 85%"}, {"frequency_cm-1": 306, "symmetry": "Eg", "relative_intensity": null, "raman_active": true, "kinetic_energy": "F 100%", "motion": "stretches Pd–F"}, {"frequency_cm-1": 325, "symmetry": "Tg", "relative_intensity": null, "raman_active": true, "kinetic_energy": "F 100%", "motion": "stretches Pd–F"}, {"frequency_cm-1": 348, "symmetry": "Tu", "relative_intensity": 100, "raman_active": false, "kinetic_energy": "F 83%, Pd 17%", "motion": "stretches Pd–F"}, {"frequency_cm-1": 373, "symmetry": "Tu", "relative_intensity": 47, "raman_active": false, "kinetic_energy": "F 89%", "motion": "stretches Pd–F"}, {"frequency_cm-1": 375, "symmetry": "Eu", "relative_intensity": null, "raman_active": false, "kinetic_energy": "F 89%", "motion": "stretches Pd–F"}, {"frequency_cm-1": 385, "symmetry": "Tg", "relative_intensity": null, "raman_active": true, "kinetic_energy": "F 100%", "motion": "stretches Pd–F"}]}, "ground_state": {"method": "r²SCAN", "program": "dft", "energy_above_hull_meV_per_atom": 0, "magnetic_order": "antiferromagnetic"}, "notes_on_the_results": {"notes": ["The Born charges, as means over directions and each element's atoms, are 2.43 for Pd and −1.21 for F. A line's dipole needn't follow from the mean Born charges, since their principal values run from 1.85 to 2.72 for Pd and from −1.55 to −0.55 for F. A flat surface's strongest phonon polariton, at which the permittivity is −1, lies at 439 cm⁻¹.", "The remaining notes are on the crystal's structure and ground state.", "In its magnetic order, a distortion strains the crystal by up to 1.8% and shifts atoms by up to 0.03 Å, which is averaged out in the structure that is given.", "Without a U, the gap in r²SCAN of a compound with moments on an open d shell can be several times too narrow."]}, "run_times": {"this_property": ["r²SCAN finite-difference Γ-point phonons with their ground state (12 atoms, 150 k-points, spin-polarised): 6.3 min on 16 vCPUs (AMD EPYC).", "r²SCAN single point with Berry-phase polarisation, 10 runs (12 atoms, 7×7×7 k-mesh, spin-polarised): 51 s to 2.1 min each on 16 vCPUs (AMD EPYC), summing to 16 min.", "HSE06 single point (12 atoms, 54 k-points, spin-polarised): 34 s on 16 vCPUs (AMD EPYC).", "HSE06 DFPT permittivity and Born charges with their ground state (12 atoms, 54 k-points, spin-polarised): 9.6 min on 32 vCPUs (AMD EPYC).", "Together these used 11 vCPU-hours."]}}